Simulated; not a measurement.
{"step": "Co(tmeda)Cl2* → Co(tmeda)Cl* + Cl*", "covered_by": "Cl*, 10 in the cell, or 6.4 a nm²", "abbreviations": {"tmeda": "tetramethylethylenediamine, C6H16N2"}, "face": "CoSi(100)", "about": "Part of a network of reactions for the thermal atomic layer deposition of CoSi on itself. The slab was cut from the crystal at rev-vdW-DF2's lattice (a = 4.419 Å), and is 7.5 Å thick, with its lowest 50% of atoms held and Co and Si outermost. In rev-vdW-DF2 it had the lowest surface energy, by only 1 to 3%, of 29 endings of 6 low-index faces that aren't polar, each in its smallest cell, at chemical potentials midway between those of the film's equilibria with its two neighbouring solids. In rev-vdW-DF2's tests of this slab with Cl, CO and an adatom, a finer k-mesh than the energies' moved an energy of adsorption by up to 0.008 eV (0.5%), a wider cell (where the site was the same) by 0.005 eV (0.3%), and more held layers by 0.01 eV (0.7%), where the percentages are of those energies' mean size. The clean slab has no moment in rev-vdW-DF2, but r²SCAN+rVV10 has a magnetic state that is 20 meV an atom lower, which isn't used.", "method": "Plane-wave PAW DFT in our DFT code. rev-vdW-DF2 made the structures and vibrations, from starts that learned potentials proposed, and r²SCAN+rVV10, optB88-vdW and RPBE are single points on those structures. optB88-vdW is close kin to rev-vdW-DF2, so their agreement shows little. RPBE has no dispersion, so it binds large fragments too weakly, to the slab and to each other. A star marks what is adsorbed. Energies are electronic, with no zero-point energy unless they say so. PET-MAD ran with D3 dispersion. The slab is Co64Si64, with its lowest 64 atoms held, in a cell of 1.56 nm² by 27.5 Å, with a dipole correction. Its k-mesh is 2×2 shifted for structures and 2×2 shifted for energies, which are extrapolated from a Gaussian smearing of 0.2 eV. Each energy had a search for lower electronic states. rev-vdW-DF2's also tested for a magnet, and the other methods have spin only where it found one. In a bond or a structure the slab's atoms are marked (s) and the layer's (l), and z is from the slab's highest atom under the layer alone. Atoms count as bonded within 1.22 times the sum of their covalent radii plus 0.1 Å, and hollows of different stacking aren't told apart. Wavenumbers are with the slab held still, so by the reduced mass the stretch of a bond to one of its atoms is too low, by up to about half where that atom is much the lighter. The layer is held still too, so the stretch of a heavy atom's bond to one of its light atoms can be several times too low. The layer's copies are spectators, and whatever the equation names is added to them. Every structure has that same count, which stay whole on the slab but are arranged anew, and its energy is taken against the layer alone, as its own search arranged it, which needn't be the lowest way. What is added can squeeze the spectators into the rest of a small cell, which can cost more than on a wide face at this coverage. Only a metal atom that is added, bare or in a complex, may bond to spectators, and not if one of its ligands is their like. Any other bond to one counts as another species, and so as another step. Whether such a layer would form, or last at a process's temperature, isn't tested here. Each reactant and product is at its lowest found, in a cell of its own with the whole layer. But Co(tmeda)Cl2* was sought by landing the free molecule, so a lower form may lie behind a barrier. A path may pass through such a form, and the values still count from the given one.", "the_layer_alone_in_rev-vdW-DF2": {"copies_by_their_bonds": {"Cl to 1 Co and 1 Si": 6, "Cl to 1 Co": 2, "Cl to 1 Si": 2}}, "search": "The learned potential PET-MAD began 18 scans and 40 guesses with the bonds half made, tried tops in 64 further arrangements of the spectators, and refined the lowest. A further search put DFT's top on the clean face among the spectators. DFT tried only the lowest few paths, and a lower one may exist. Moves between sites, of the spectators too, are taken to be faster than the step.", "known_errors": ["Against 15 barriers of small molecules on Ru, Rh, Ir and NiAl, derived from measurements (three are those of functionals that match molecular beams, one of them RPBE), the mean absolute error was 0.41 eV (46% of the mean size) in rev-vdW-DF2, 0.50 (55%) in r²SCAN+rVV10, 0.35 (39%) in optB88-vdW and 0.16 (18%) in RPBE. On average rev-vdW-DF2 put the 7 from the gas 0.56 eV (77%) too low, the 5 splittings on the surface 0.29 eV (31%) too low and the 3 recombinations 0.28 eV (22%) too high. In rev-vdW-DF2, 29 differences between them of over 0.2 eV (0.87 on average) were 58% off, and 86% had the right sign. So rev-vdW-DF2 missed our pass mark (0.2 eV and 25%, with differences under 50% off and 85% right in sign). RPBE met it. Trends between faces are barely tested. No measured case had a halogen, a precursor or a large ligand, or was on Mo or a silicide.", "In all 26 whole reactions that were checked against tabulated enthalpies (of metal halides, carbonyls and RuO₄), all four methods put the way from the gaseous precursor to the film too far uphill, by a mean 1.6 to 1.9 eV a molecule (47% to 57% of the mean size). Their spread doesn't show this error, and how it's shared among the steps is unknown.", "That check is of clean faces. Among spectators only two values were checked, water's binding among O on Ru and CO's barrier to burning among O on Rh (with 0.44 of a layer, against the measured 0.5), and the mean absolute error was 0.18 eV (20% of the mean size) in rev-vdW-DF2, 0.33 (37%) in r²SCAN+rVV10, 0.18 (21%) in optB88-vdW and 0.27 (30%) in RPBE. These are too few for a pass.", "A lower arrangement may exist. A fragment that is no step's reactant has seldom had such a start.", "Of 161 random states and tops on covered faces, a search twice as long from another seed found one lower by over 0.1 eV for 29 (18%), by 1.12 eV at most, and only a higher one for 25. It found one for 1 of the 2 that had none.", "In 14 random cases with no spin in the narrower cells, VASP's r²SCAN+rVV10 gave the saddles' heights over their two ends within 0.008 eV of this program's on average (1.0% of their mean size), and 0.04 eV at worst."], "outcome": "The top is a saddle that was converged on DFT's forces, with a negative curvature along its mode. DFT relaxations from its two sides gave the structures before and after it. Those could stop at 0.05 eV/Å, so either may be a shelf and no true minimum.", "top_above_the_reactants_eV": {"covered": {"rev-vdW-DF2": 0.73, "optB88-vdW": 0.79, "RPBE": 1.1}, "clean": {"rev-vdW-DF2": 0.14, "r²SCAN+rVV10": 0.18, "optB88-vdW": 0.13, "RPBE": 0.13}}, "top_above_the_free_molecule_eV": {"covered": {"rev-vdW-DF2": -0.56, "optB88-vdW": -0.72, "RPBE": 2.78, "range": "3.50 eV, 259% of their mean size (0.16 eV without RPBE)", "signs": "differ, but only by RPBE's"}, "clean": {"rev-vdW-DF2": -3.58, "optB88-vdW": -3.52, "RPBE": -1.01}}, "rise_of_the_top_from_the_clean_face_eV": {"rev-vdW-DF2": 3.02, "optB88-vdW": 2.81, "RPBE": 3.79, "range": "0.98 eV, 31% of their mean size (0.21 eV without RPBE)", "signs": "agree"}, "rates": {"about": "By transition-state theory, at kT/h over the highest in free energy of the top and the two sides, with no tunnelling, diffusion or count of equivalent paths. Where two fragments meet, a constant is per site, and is to be multiplied by both coverages. The adsorbate's atoms vibrate harmonically on a rigid slab, with imaginary modes and those under 50 cm⁻¹ raised to that, which understates the entropy of what is loosely bound. They leave out the layer's own vibrations and the entropy of its arrangements. The products apart have no energy here, so no rise to them is counted.", "°C": [200, 300, 400], "forward": {"rev-vdW-DF2_zero_point_change_to_the_top_eV": 0.0, "rev-vdW-DF2_prefactor_over_the_top_at_300_°C_per_s": "1.7e+12", "log10_rate_constant_per_s": {"rev-vdW-DF2": [4.5, 5.8, 6.8], "r²SCAN+rVV10": [3.0, 4.6, 5.7], "optB88-vdW": [3.8, 5.3, 6.3], "RPBE": [0.6, 2.6, 4.0], "range": [3.9, 3.2, 2.8], "range_without_RPBE": [1.5, 1.2, 1.1]}}, "from_the_gas": {"about": "Of an ideal gas that is trapped at every collision, and then either leaves or takes this step, on 15 sites a nm². It assumes a free way to where the path begins, which may be a ready hole in the layer, so the real chance may be orders of magnitude lower.", "collisions_per_site_and_s_at_10_Pa": [5100.0, 4700.0, 4300.0], "log10_chance_per_collision_if_the_way_in_is_free": {"rev-vdW-DF2": [-3.3, -4.1, -4.6], "optB88-vdW": [-1.6, -2.7, -3.4], "RPBE": [-38.9, -33.5, -29.6], "range": [37.3, 30.8, 26.2], "range_without_RPBE": [1.7, 1.4, 1.2]}}}, "in_rev-vdW-DF2": {"apart": {"Co(tmeda)Cl2*": "Co to 1 Si; Cl to 1 Co (×2)"}, "along_the_path": {"before": {"eV_against_the_top_on_the_structures_mesh": -0.74, "parting_Co1–Cl27_Å": 2.28, "bonded": "Co to 1 Si; Cl to 1 Co (×2)"}, "top": {"eV_against_the_top_on_the_structures_mesh": 0.0, "parting_Co1–Cl27_Å": 3.81, "bonded": "Co to 1 Co and 1 Si; Cl to 1 Co (×2)"}, "after": {"eV_against_the_top_on_the_structures_mesh": -0.01, "parting_Co1–Cl27_Å": 4.01, "bonded": "Co to 1 Co and 1 Si; Cl to 1 Co; Cl to 2 Co"}}, "at_the_top": {"bonds_to_the_slab_Å": {"Co1–Si(s)": [2.29], "Co1–Co(s)": [2.68], "Cl26–Co(s)": [2.19], "Cl27–Co(s)": [2.25]}, "own_bonds_Å": {"Co1–N6": 2.12, "C2–N6": 1.48, "N6–C7": 1.48, "N6–C11": 1.49, "C11–C14": 1.51, "Co1–N17": 2.18, "C14–N17": 1.48, "N17–C18": 1.47, "N17–C22": 1.49, "Co1–Cl26": 2.19}, "bader_charge_e": -0.06, "bader_charges_e": {"Co1": 0.61, "C2": 0.29, "N6": -0.95, "C7": 0.28, "C11": 0.3, "C14": 0.31, "N17": -0.96, "C18": 0.29, "C22": 0.29, "Cl26": -0.45, "Cl27": -0.5}, "work_function_eV": {"the_layer_alone": 6.02, "with_it": 4.64}, "moment_of_the_cell_μB": 1.96, "wavenumbers_cm-1": "16 68 73 75 98 105 119 129 144 154 180 197 200 217 231 240 256 271 291 305 308 329 337 378 405 438 460 472 505 583 768 796 922 940 985 994 1006 1030 1048 1082 1086 1107 1146 1170 1194 1218 1229 1258 1269 1329 1364 1385 1392 1411 1418 1421 1424 1426 1434 1441 1443 1448 1450 1454 1472 2895 2900 2912 2919 2920 2939 2976 3011 3012 3018 3018 3027 3054 3064 3064 3092", "to_the_nearest_spectators_Å": ["H21–Cl(l) 2.69", "C18–Cl(l) 3.04", "Cl26–Cl(l) 3.16"], "structure_Å": "Co1 0.00 0.00 1.80; C2 -2.41 -1.21 3.01; H3 -2.64 -0.17 3.27; H4 -2.77 -1.42 1.99; H5 -2.92 -1.90 3.71; N6 -0.94 -1.42 3.05; C7 -0.63 -2.82 2.68; H8 -1.04 -3.05 1.69; H9 -1.09 -3.52 3.41; H10 0.45 -2.98 2.66; C11 -0.45 -1.20 4.44; H12 -0.58 -2.12 5.03; H13 -1.07 -0.42 4.90; C14 1.00 -0.77 4.40; H15 1.39 -0.62 5.42; H16 1.62 -1.52 3.90; N17 1.09 0.49 3.63; C18 2.50 0.83 3.37; H19 2.98 0.02 2.81; H20 3.04 0.99 4.32; H21 2.54 1.76 2.79; C22 0.51 1.61 4.41; H23 0.68 2.55 3.86; H24 -0.57 1.49 4.55; H25 1.01 1.67 5.39; Cl26 -1.02 1.94 1.83; Cl27 3.29 -1.89 1.41; Si(s) -0.41 -1.02 -0.21; Co(s) -1.35 1.19 -0.19; Co(s) 1.76 -1.95 -0.25; Cl(l) 1.71 4.18 1.95; Cl(l) 5.11 1.29 1.88; Cl(l) -4.17 1.68 1.92"}}, "notes": ["Co(tmeda)Cl2* is bound differently on the clean face (Co to 2 Co and 2 Si; N to 1 Co; Cl to 1 Co (×2)), so the two faces' values are of unlike states.", "The two faces' tops are bound in unlike ways, so their difference includes a change of path.", "Where a top lies below the reactants or the products, the barrier is only the rise to the higher of those.", "In RPBE the reactant lies above the free molecule at this structure, so barriers and rates from that state mean little there."], "doubts": ["The barrier to getting through the layer from the gas has no estimate here, and may be what limits this step.", "Some of these results are doubtful; see the notes after them."], "notes_on_the_results": {"doubts": ["Co(tmeda)Cl2*, with the layer, moves an atom of the slab by about 1.18 Å, so it doesn't simply lie on the face as that was cut.", "Co(tmeda)Cl2* has a moment, but r²SCAN+rVV10 would make the whole slab a magnet. So that method ran without spin, and its energy includes rev-vdW-DF2's change with spin, of -0.40 eV.", "Co(tmeda)Cl2* on the clean face has a moment, but r²SCAN+rVV10 would make the whole slab a magnet. So that method ran without spin, and its energy includes rev-vdW-DF2's change with spin, of -0.00 eV.", "On a rigid slab the saddle has no imaginary mode, so its lowest one is left out of the rates.", "The top, with the layer, moves an atom of the slab by about 1.21 Å, so it doesn't simply lie on the face as that was cut.", "The top has a moment, but r²SCAN+rVV10 would make the whole slab a magnet. So that method ran without spin, and its energy includes rev-vdW-DF2's change with spin, of -0.30 eV."]}, "run_times": ["a search for a fragment's layers with the learned potential PET-MAD (152 atoms): 6,152 s on 16 vCPUs (AMD EPYC).", "anneals by molecular dynamics, and relaxations with a learned potential, and not DFT (138 atoms): 116 s on one shared H100.", "relaxations with a learned potential, and not DFT (138 atoms): 2 s on one shared H100.", "rev-vdW-DF2 relaxation of a slab in our DFT code, 5 runs (138 atoms): 131 to 657 s each on 16 vCPUs (AMD EPYC, Intel Xeon).", "rev-vdW-DF2 single point on a slab in our DFT code, with a search for lower electronic states, 5 runs (138 to 165 atoms): 84 to 5,507 s each on 16 vCPUs (AMD EPYC, Intel Xeon).", "a search for a fragment's poses with the learned potential PET-MAD (155 atoms): 836 s on 16 vCPUs (AMD EPYC).", "a search for a step's saddles with the learned potential PET-MAD, 3 runs (155 to 165 atoms): 1,306 to 3,992 s each on 16 vCPUs (AMD EPYC, Intel Xeon).", "a search for a fragment's poses among spectators with the learned potential PET-MAD (165 atoms): 1,594 s on 16 vCPUs (AMD EPYC).", "rev-vdW-DF2 search for a saddle and its ends in our DFT code, with the learned potential PET-MAD choosing the steps, 3 runs (165 atoms): 3,112 to 33,867 s each on 16 vCPUs (AMD EPYC, Intel Xeon).", "r²SCAN+rVV10 single point on a slab in our DFT code, with a search for lower electronic states, 2 runs (138 to 165 atoms): 441 to 669 s each on 16 vCPUs (AMD EPYC, Intel Xeon).", "optB88-vdW single point on a slab in our DFT code, with a search for lower electronic states, 2 runs (138 to 165 atoms): 100 to 3,370 s each on 16 vCPUs (AMD EPYC, Intel Xeon).", "RPBE single point on a slab in our DFT code, with a search for lower electronic states, 2 runs (138 to 165 atoms): 64 to 1,715 s each on 16 vCPUs (AMD EPYC, Intel Xeon).", "rev-vdW-DF2 force constants of an adsorbate by finite differences in our DFT code, 5 runs (165 atoms): 3,420 to 8,389 s each on 16 vCPUs (Intel Xeon)."]}